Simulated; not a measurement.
{"formula": "Y3Mg3PdCu2", "space_group": "P-62m", "property": "relaxed structure and formation energy", "method": {"name": "r²SCAN", "program": "dft", "known_error": "On alloys and other crystals with few anions or none in our tests, it missed measured formation enthalpies by 0.05 eV per atom and volumes by 1.5% on average. Its competing phases and elements may have used any of our builds. Put on one zero, their energies agreed within 0.13 meV per atom in nine of ten, but about one magnetic run in fifty ended in another state."}, "notes": ["A learned potential took the relaxation's first steps, and DFT finished it. No distortion of lower symmetry was looked for, except any that an order of spins or orbitals brings, so the crystal may be unstable against one.", "The hull is built from a list of measured and predicted phases of these elements, in the same method. Most of those were relaxed by a learned potential and then loosely by DFT, which in a few left the potential's cell as it was.", "In our tests the cohesive energies of 22 transition metals missed by 0.4 eV per atom on average, and a compound carries its elements' errors in proportion.", "The states at the Fermi level are averaged over about 0.1 eV.", "The formation energy is relative to hcp Y (ferromagnetic in r²SCAN, unlike the real metal; the moments lower that metal by about 40 meV per Y atom), hcp Mg, fcc Pd (ferromagnetic in r²SCAN, unlike the real metal; the moments lower that metal by about 10 meV per Pd atom) and fcc Cu.", "Our list of phases has no other structure of this formula, so none was compared."], "values": {"formation_energy_eV_per_atom": -0.351, "energy_above_hull_meV_per_atom": 18, "cohesive_energy_eV_per_atom": 3.62, "band_gap_eV": 0.0, "states_at_fermi_level_per_eV_per_atom": 0.97, "unenhanced_sommerfeld_coefficient_mJ_per_K2_per_mol_of_atoms": 2.3, "density_g_per_cm3": 4.91, "volume_Å3_per_atom": 21.52, "magnetic_order": "none", "dimensions_of_bonding": 3, "is_polar": false, "nearest_neighbours_Å": {"Mg–Pd": 2.71, "Mg–Cu": 2.87, "Y–Cu": 3.02}, "neighbours": {"Y": "4 Cu at 3.02 Å, 1 Pd at 3.07 Å and 6 Mg (2 at 3.26 and 4 at 3.35 Å)", "Mg": "2 Pd at 2.71 Å, 2 Cu at 2.87 Å, 2 Mg at 3.12 Å and 6 Y (2 at 3.26 and 4 at 3.35 Å)", "Pd": "6 Mg at 2.71 Å and 3 Y at 3.07 Å", "Cu": "3 Mg at 2.87 Å and 6 Y at 3.02 Å"}, "shortest_distances_of_other_pairs_Å": {"Y–Y": 3.88}, "lowest_mixture_of_other_formulas": [{"formula": "Y3Mg3Pd2Cu", "space_group": "P-62m", "share_of_atoms": 0.5, "formation_energy_eV_per_atom": -0.532, "structure_is_from": "OQMD"}, {"formula": "Y2MgCu2", "space_group": "P4/mbm", "share_of_atoms": 0.318, "formation_energy_eV_per_atom": -0.232, "structure_is_from": "the Materials Project"}, {"formula": "Y5Mg13Cu5", "space_group": "Cmcm", "share_of_atoms": 0.182, "formation_energy_eV_per_atom": -0.157, "structure_is_from": "the Materials Project"}], "energy_above_that_mixture_meV_per_atom": 18}, "structure": {"cell": {"a": 7.428, "c": 4.053}, "sites": [["Y", "3f", 0.4135, 0, 0], ["Mg", "3g", 0.7571, 0, 0.5], ["Pd", "1a", 0, 0, 0], ["Cu", "2d", "1/3", "2/3", 0.5]], "relaxed_in": "r²SCAN", "before_relaxation": {"source": "a calculated one from the Open Quantum Materials Database", "space_group": "P-62m", "cell": {"a": 7.432, "c": 4.049}, "sites": [["Y", "3f", 0.4125, 0, 0], ["Mg", "3g", 0.7556, 0, 0.5], ["Pd", "1a", 0, 0, 0], ["Cu", "2d", "1/3", "2/3", 0.5]]}}, "notes_on_the_results": {"notes": ["The relaxed crystal is itself among the listed phases, one from OQMD.", "No lower state came from starting with parallel or opposed spins."]}, "run_times": {"relaxation_and_ground_state": ["The learned potential PET-MAD, first guess at the structure, which DFT may not use (9 atoms): 10 s on 4 vCPUs (AMD EPYC).", "r²SCAN single point, 10 runs (9 atoms): from 13 s (225 k-points, light settings) to 35 s (225 k-points, spin-polarised, light settings) on 4 vCPUs (AMD EPYC), summing to 3.6 min.", "r²SCAN single point, 4 runs (18 atoms, spin-polarised, light settings): from 15 s (5×5×5 k-mesh) to 47 s (180 k-points) on 16 vCPUs (AMD EPYC), summing to 2.0 min.", "r²SCAN relaxation (9 atoms, 225 k-points, 5 steps): 26 s on 4 vCPUs (AMD EPYC).", "r²SCAN single point with band energies (9 atoms, 270 k-points, bands at 120 k-points): 13 s on 16 vCPUs (AMD EPYC).", "Together these used 52 vCPU-minutes."]}}